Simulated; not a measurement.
{"formula": "Ge2Sb2S5", "space_group": "P-3m1", "property": "a calculation that gave no result", "of": {"calculation": "the study of a defect", "settings": {"put": "vacancy", "on": "Sb", "light": true}}, "method": {"name": "the study of a defect, for the crystal as relaxed in r²SCAN+rVV10", "program": "dft"}, "caution": "The crystal's structure or ground state is in some doubt; see the notes after the results.", "structure": {"cell": {"a": 3.788, "c": 16.532}, "sites": [["Ge", "2c", 0, 0, 0.3415], ["Sb", "2d", "1/3", "2/3", 0.1121], ["S", "1a", 0, 0, 0], ["S", "2d", "1/3", "2/3", 0.4127], ["S", "2d", "1/3", "2/3", 0.7969]], "relaxed_in": "r²SCAN+rVV10", "starting_structure": "a calculated one from the Alexandria database"}, "ground_state": {"method": "r²SCAN+rVV10", "program": "dft", "energy_above_hull_meV_per_atom": 141, "magnetic_order": "none"}, "notes_on_the_results": {"notes": ["The crystal has no gap in HSE06, so its defects have no levels.", "The remaining notes are on the crystal's structure and ground state.", "The ground state's bands, in r²SCAN+rVV10, touch or overlap only slightly, and that functional can close a real gap."]}, "run_times": {"this_calculation": ["r²SCAN single point, 2 runs (9 atoms): 7 s (72 k-points) and 10 s (441 k-points) on 4 vCPUs (AMD EPYC).", "r²SCAN single point with band energies, 2 runs (9 atoms, 324 k-points): 11 s (bands at 143 k-points) and 11 s (bands at 440 k-points) on 16 vCPUs (AMD EPYC).", "r²SCAN single point with band energies, 2 runs (9 atoms, 324 k-points): 8 s (bands at 15 k-points) and 10 s (bands at 38 k-points) on 4 vCPUs (AMD EPYC).", "HSE06 single point with band energies (9 atoms, 98 k-points, bands at 5 k-points): 60 s on 16 vCPUs (AMD EPYC).", "Together these used 24 vCPU-minutes."]}}